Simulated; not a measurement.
{"step": "Al–O + H₂ → Al–H + H–O, on a path that also includes another move of the atoms", "site": "one of the stack's own Al–O bonds", "place": "1.3 Å into the amorphous Al₂O₃ from interface 2, amorphous InGaZn₄O₇ over amorphous Al₂O₃", "stack": "amorphous Al₂O₃ on amorphous InGaZn₄O₇", "model": "The clean cell has 273 atoms and is 11.0 × 11.0 Å in the plane. It repeats 14 Å of amorphous InGaZn₄O₇ and 11 Å of amorphous Al₂O₃, with no vacuum. The periodic stack has 14 Å of amorphous InGaZn₄O₇ and 11 Å of amorphous Al₂O₃, with two abrupt interfaces and no hydrogen. Both glasses were melted and quenched together, with walls to keep their cations from mixing, on the learned potential NEP89, and then annealed on the learned potential PET-MAD, while a restraint kept the layers from polarising along the normal. This one was chosen from 10 that r²SCAN relaxed, by their energies, gaps, built-in fields and odd coordinations. r²SCAN aged it by keeping whichever of 490 local disturbances lowered it, and relaxed its atoms and its period at a fixed area. The disorder of so small a cell leaves a built-in field of about 0.6 V/nm in the amorphous Al₂O₃, in r²SCAN. It is one model of many possible local structures.", "method": "Plane-wave PAW DFT in our DFT code, with waves that fade out about a cutoff of 510 eV and end at 561, the one k-point (¼, ¼, ¼) and 0.01 eV of Gaussian smearing. A model of springs sketched routes for this step, with its possible partners and the sides from which they meet. PET-MAD and another learned potential followed those, and proposed 2 routes. The meta-GGA r²SCAN took a single point at each one's top, and relaxed the ends of each, with all atoms free in a fixed lattice. It ran a climbing-image nudged elastic band of five inner images on 2 of them, and the one with about the lowest top is given, with a preference for the named bonds and for low ends. The screened hybrid HSE06 then relaxed that route's ends and band again. The values in the double range-separated hybrid HISS are single points on HSE06's structures. The values in r²SCAN+rVV10 and the GGA RPBE are single points on r²SCAN's structures. The periodic images of each stage's fitted dipole are removed by this study's own model of layered dielectrics. Every functional's start, top and end were solved with a search for lower electronic states. This is one step at one site of one model, and another mechanism can be lower. The energies have no vibrations, tunnelling or temperature.", "known_errors": "Against 10 measured activation energies of H₂'s reaction with dangling bonds and of the H's loss, with zero-point terms, HSE06 was 0.35 eV off on average (16% of their size). That missed our marks, but beat predicting no change between like cases. The others' mean misses were: HISS 0.36 eV (17%), r²SCAN 0.39 eV (18%). At the Si and Ge of a channel, its barriers counted from H₂ in the gas were on average 0.33 eV too low (21%), and its energies to free an H atom 0.48 eV too high (18%). Some of the measured barriers count from H₂ dissolved in the oxide, which could move that first error by 0.1 eV (6%) either way. Those are all in Si, SiGe, SiC or SiO₂, and no other material's, passivant's or step's energy was checked. In 162 cases drawn at random, a wider search from another seed found a top over 0.1 eV lower in r²SCAN for 11, by up to 1.05 eV (65% of its barrier). In 124 cases, VASP's r²SCAN barrier on the same structures differed by 0.01 eV on average (0.9%).", "notes": ["In HSE06 the path passes a well of at least 0.30 eV, so it is more than one step, and only one of its tops was climbed.", "In r²SCAN the path passes a well of at least 0.38 eV, so it is more than one step, and only one of its tops was climbed.", "The two paths differ in whether Zn60–O253 changes, so some of the functionals' spread may come from that."], "conventions": "The reaction energy is the end's less the start's. Each is this route's own local minimum, with the reactants or the products side by side, and their lowest form can lie well under it. Atoms keep their numbers in the clean stack, but for added ones and the site's own H, which follow those, and z runs across the layers. Each near atom is given in one periodic image, so a bond may cross the cell's edge. An IAO charge is an atom's charge in our DFT code's intrinsic atomic orbitals.", "bonds_in_HSE06": {"broken": ["In19–O212", "O68–Al191", "H274–H275"], "formed": ["In19–O68", "Zn29–O212", "Zn60–O253", "O68–H275", "O130–Al145", "Al175–H274", "Al191–H274"]}, "reaction_energy_eV": {"HSE06": 1.9, "HISS": 2.02, "r²SCAN": 2.03, "r²SCAN+rVV10": 2.03, "RPBE": 2.05}, "paths": {"HSE06": {"distance_along_it_angstrom": [0.0, 1.84, 4.16, 6.57, 9.15, 11.33, 13.62], "uncorrected_energy_eV": [0.0, 1.09, 1.82, 1.63, 1.52, 2.29, 1.91], "lengths_angstrom": {"In19–O68": [3.94, 3.89, 4.04, 3.47, 3.3, 3.03, 2.37], "In19–O212": [2.3, 2.3, 2.29, 2.31, 2.93, 3.9, 4.05], "Zn29–O212": [3.75, 3.78, 3.87, 3.74, 3.44, 2.07, 1.99], "Zn60–O253": [2.67, 2.65, 2.66, 2.56, 2.64, 2.39, 2.25], "O68–Al191": [1.89, 1.95, 1.86, 2.49, 3.0, 3.31, 3.96], "O68–H275": [2.96, 1.35, 0.96, 1.02, 1.0, 0.97, 1.0], "O130–Al145": [2.94, 2.88, 2.99, 3.01, 2.12, 1.93, 1.96], "Al175–H274": [2.91, 3.04, 3.07, 2.18, 1.78, 1.79, 1.75], "Al191–H274": [3.83, 3.54, 3.63, 3.34, 1.76, 1.72, 1.78], "H274–H275": [0.75, 0.91, 2.48, 3.16, 3.11, 2.66, 2.76]}}, "r²SCAN": {"distance_along_it_angstrom": [0.0, 1.21, 4.09, 6.36, 9.06, 11.42, 13.71], "uncorrected_energy_eV": [0.0, 0.12, 2.0, 1.61, 1.63, 2.49, 2.04], "lengths_angstrom": {"In19–O68": [3.93, 3.89, 4.05, 3.53, 3.22, 3.0, 2.35], "In19–O212": [2.28, 2.27, 2.27, 2.3, 2.59, 3.86, 4.01], "Zn29–O212": [3.75, 3.75, 3.88, 3.75, 3.61, 2.08, 1.99], "O68–Al191": [1.89, 1.89, 1.85, 2.39, 2.99, 3.32, 3.96], "O68–H275": [2.95, 2.04, 0.96, 1.02, 1.01, 0.98, 1.0], "O130–Al145": [2.95, 2.93, 3.0, 3.05, 2.24, 1.93, 1.97], "Al175–H274": [2.94, 3.24, 3.07, 2.46, 1.78, 1.78, 1.75], "Al191–H274": [3.84, 4.02, 3.6, 3.45, 1.77, 1.73, 1.78], "H274–H275": [0.75, 0.75, 2.25, 3.2, 3.12, 2.67, 2.77]}}}, "hydrogen's_vibrations_in_r²SCAN": {"moving_atoms_with_all_others_held": ["H274", "H275"], "harmonic_modes_per_cm": {"start": [182, 419, 487, 566, 732, 4307], "top": [526, 1006, 1048, 1247, 1607, 3431], "end": [784, 1000, 1159, 1234, 1612, 2854]}, "note": "The top's unstable mode needs atoms that are held here, so it isn't among these, and the top's zero-point term keeps a mode too many.", "zero_point_energy_to_add_eV": {"barrier": {"H": 0.135, "D": 0.095}, "reverse_barrier": {"H": 0.014, "D": 0.01}, "reaction_energy": {"H": 0.121, "D": 0.086}}}, "electrons_in_HSE06": {"gap of amorphous InGaZn₄O₇, eV": 2.47, "start": {"iao_charges": {"H274": -0.01, "H275": 0.03, "O68": -0.86, "Al191": 1.25}}, "top": {"iao_charges": {"H274": -0.3, "H275": 0.37, "O68": -0.74, "Al191": 1.15}}, "end": {"iao_charges": {"H274": -0.29, "H275": 0.37, "O68": -0.72, "Al191": 1.17}}}, "ends_in_HSE06": {"start": [{"atom": "H274", "bonds_angstrom": {"H275": 0.746}}, {"atom": "H275", "bonds_angstrom": {"H274": 0.746}}, {"atom": "O68", "bonds_angstrom": {"Al175": 1.774, "Ga1": 1.861, "Al191": 1.89}, "bond_angles_degrees": [117.5, 119.2, 122.6]}, {"atom": "Al191", "bonds_angstrom": {"O272": 1.831, "O68": 1.89, "O126": 1.954, "O267": 1.961, "O238": 1.969, "O214": 2.031}}], "end": [{"atom": "H274", "bonds_angstrom": {"Al175": 1.753, "Al191": 1.781}, "bond_angles_degrees": [128.5]}, {"atom": "H275", "bonds_angstrom": {"O68": 0.995}}, {"atom": "O68", "bonds_angstrom": {"H275": 0.995, "Ga1": 1.95, "Al175": 1.993, "In19": 2.373}, "bond_angles_degrees": [94.3, 95.6, 101.7, 104.5, 122.5, 132.1]}, {"atom": "Al191", "bonds_angstrom": {"H274": 1.781, "O272": 1.8, "O126": 1.872, "O238": 1.958, "O214": 1.967, "O267": 1.978}}]}, "near_atoms_in_HSE06_angstrom": {"start": {"H275": [0.38, -2.78, 1.13], "O68": [0.21, -1.36, -1.45], "O212": [-0.9, 0.07, 0.7], "Al175": [-1.23, -0.45, -0.96], "Ga1": [1.82, -1.29, -0.51], "In19": [0.88, 1.42, 1.27], "O69": [2.02, -0.43, 1.1], "O113": [0.67, 2.1, -0.83], "H274": [-0.17, -2.63, 0.65], "Ga7": [-1.8, -0.8, 2.08], "O72": [-0.47, -1.68, 2.95], "Zn32": [1.45, -1.1, 2.89], "O84": [2.27, -3.03, -0.47], "O130": [-2.67, -1.49, -1.02], "O214": [-0.89, -0.64, -3.76], "Zn29": [-4.28, -0.45, -0.82], "Al191": [0.22, -2.22, -3.14], "Zn26": [0.21, -4.24, -0.68], "O238": [1.99, -1.46, -3.54], "O141": [-1.71, -4.02, -0.27], "O260": [2.08, -3.2, 2.62], "O126": [-1.59, -2.94, -3.04], "Al145": [-2.5, -1.47, -3.95], "O267": [0.91, -3.92, -2.43], "Zn37": [-2.51, -3.91, 1.58], "Zn33": [0.46, -3.87, 3.48], "O272": [0.45, -2.81, -4.86], "Al190": [1.26, -1.44, -5.65], "Zn60": [-3.82, -2.44, 4.13], "O253": [-4.15, -3.38, 6.61]}, "top, those over 0.1 Å from the start": {"H275": [0.0, 0.0, 0.0], "O68": [0.46, -0.2, -0.83], "O212": [-1.84, -0.44, 0.27], "Al175": [-1.23, -0.63, -1.52], "Ga1": [2.0, -1.17, -0.35], "In19": [1.23, 1.69, 1.41], "O69": [2.25, -0.26, 1.24], "O113": [0.74, 2.42, -0.66], "H274": [-0.26, -2.13, -1.57], "Ga7": [-1.92, -0.89, 2.01], "O72": [-0.42, -1.59, 2.76], "O84": [2.04, -2.96, -0.45], "O130": [-2.78, -1.54, -1.82], "O214": [-0.91, -0.71, -3.49], "Zn29": [-3.73, -0.21, -0.54], "Al191": [0.17, -2.49, -3.2], "Zn26": [0.16, -4.04, -0.63], "O238": [1.94, -1.58, -3.31], "O141": [-1.75, -3.91, -0.27], "O126": [-1.57, -3.18, -3.23], "Al145": [-2.67, -1.48, -3.75], "O267": [0.9, -4.09, -2.44], "O272": [0.5, -2.89, -4.92], "Al190": [1.22, -1.54, -5.76], "Zn60": [-3.87, -2.48, 4.25], "O253": [-4.1, -3.3, 6.49]}, "end, those over 0.1 Å from the start": {"H275": [-0.06, -0.85, 1.02], "O68": [0.22, -0.38, 0.19], "O212": [-2.31, -0.43, 0.41], "Al175": [-1.32, -0.59, -1.05], "Ga1": [1.96, -1.19, -0.16], "In19": [1.12, 1.51, 1.31], "O69": [2.52, -0.38, 1.41], "O113": [0.73, 2.24, -0.76], "H274": [-0.11, -1.74, -1.6], "Ga7": [-2.15, -0.89, 2.14], "O72": [-0.48, -1.49, 2.6], "Zn32": [1.55, -1.06, 2.97], "O84": [2.03, -2.96, -0.41], "O130": [-2.71, -1.5, -1.81], "Zn29": [-4.0, -0.35, -0.64], "Al191": [0.19, -2.33, -3.25], "Zn26": [0.18, -4.11, -0.65], "O238": [1.96, -1.52, -3.41], "O141": [-1.71, -3.84, -0.27], "O126": [-1.5, -3.13, -3.19], "Al145": [-2.56, -1.44, -3.77], "O272": [0.54, -2.86, -4.93], "Al190": [1.26, -1.49, -5.75], "Zn60": [-3.94, -2.54, 4.31], "O253": [-4.12, -3.28, 6.43]}}, "other_routes_in_r²SCAN": ["Its top lies 0.04 eV over the given one's, and in it O214–H274 also forms."], "run_times": ["r²SCAN relaxation in our DFT code (273 atoms): 41 s on 16 vCPUs (AMD EPYC).", "r²SCAN single point with a search for lower states in our DFT code, 4 runs (273 to 275 atoms): 156 to 325 s each on 16 vCPUs (AMD EPYC, Intel Xeon).", "sketches of the reaction's routes from a model of springs: 3 s on 2 vCPUs (AMD EPYC).", "searches for saddles and their ends with a learned potential, and not DFT (275 atoms): 85 s on one shared H100.", "r²SCAN single point in our DFT code, 2 runs (275 atoms): 51 to 98 s each on 16 vCPUs (AMD EPYC, Intel Xeon).", "r²SCAN relaxation of a reaction's end in our DFT code, 4 runs (275 atoms): 111 to 349 s each on 16 vCPUs (AMD EPYC, Intel Xeon).", "search of the reaction's routes with the learned potential PET-MAD (275 atoms): 808 s on 16 vCPUs (Intel Xeon).", "r²SCAN elastic band in our DFT code, 2 runs (275 atoms): 2,957 to 3,364 s each on 16 vCPUs (Intel Xeon).", "HSE06 relaxation in our DFT code (273 atoms): 400 s on 16 vCPUs (AMD EPYC).", "HSE06 single point with a search for lower states in our DFT code (273 atoms): 607 s on 32 vCPUs (AMD EPYC).", "HSE06 relaxation of a reaction's end in our DFT code, 2 runs (275 atoms): 15 to 18 s each on one H200.", "HSE06 elastic band in our DFT code (275 atoms): 232 s on one H200.", "HSE06 single point with a search for lower states in our DFT code, 3 runs (275 atoms): 36 to 39 s each on one H200.", "HISS single point with a search for lower states in our DFT code, 3 runs (275 atoms): 51 to 55 s each on one H200.", "HISS single point with a search for lower states in our DFT code (273 atoms): 625 s on 32 vCPUs (AMD EPYC).", "RPBE single point with a search for lower states in our DFT code, 4 runs (273 to 275 atoms): 100 to 134 s each on 16 vCPUs (AMD EPYC, Intel Xeon).", "r²SCAN+rVV10 single point with a search for lower states in our DFT code, 4 runs (273 to 275 atoms): 122 to 244 s each on 16 vCPUs (AMD EPYC).", "r²SCAN displacements of hydrogen in our DFT code, 3 runs (275 atoms): 285 to 631 s each on 16 vCPUs (AMD EPYC, Intel Xeon)."]}